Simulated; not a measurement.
{"formula": "ZrS3", "space_group": "P2_1/m", "property": "the electronic and static permittivities, Born charges and optical vibrations at Γ", "method": {"name": "the dielectric response, starting from the crystal as relaxed in r²SCAN+D3", "program": "our DFT code", "run_in": "r²SCAN+D3", "as_run": ["Our DFT code calculated the response to a field and the vibrations at Γ by perturbation theory in r²SCAN+D3, for the relaxed crystal. The k-mesh may be coarse for the vibrations. It wasn't refined further, since a small error in their forces would change the static permittivity by under 4%."], "by_quantity": ["birefringence: r²SCAN+D3, of the electrons alone, at long wavelengths; in size", "refractive index: r²SCAN+D3, of the electrons alone, at long wavelengths"], "in_general": "Perturbation theory gives the electronic permittivity and, except in most magnets, the Born charges. Where it can't take the ground state's functional, another stands in. Harmonic vibrations give the ions' part. Against measurements, r²SCAN's electronic permittivity was typically 5% off (HSE06's 2%), at worst 31% high or 66% low, and the top frequency 3%. Across 120 crystals, r²SCAN's static permittivity was typically 4% off below 20, and 21% above. Our DFT code gives the electrons' response and force constants. A repeat uses VASP. Our own scripts take slopes where runs give only forces or Berry phases, impose symmetry and sum rules, find the modes, and apply Gonze and Lee's formulas."}, "caution": "Some of these results are doubtful; see the notes after them.", "values": {"electronic_permittivity": 7.0, "static_permittivity": 10.2, "refractive_index": 2.646, "birefringence": 0.563, "lowest_optical_vibration_at_Γ_in_cm⁻¹": 83, "highest_vibration_at_Γ_without_the_longitudinal_shift_in_cm⁻¹": 541, "highest_vibration_at_Γ_with_the_longitudinal_shift_in_cm⁻¹": 541}, "structure": {"cell": {"a": 5.138, "b": 3.633, "c": 8.993, "beta": 97.27}, "sites": [["Zr", "2e", 0.2158, 0.25, 0.3451], ["S", "2e", 0.0266, 0.25, 0.8286], ["S", "2e", 0.6252, 0.25, 0.8322], ["S", "2e", 0.7377, 0.25, 0.4456]], "relaxed_in": "r²SCAN+D3", "starting_structure": "a calculated one from the Materials Project"}, "notes_on_the_results": {"notes": ["Our DFT code calculated the response to a field and the vibrations at Γ by perturbation theory in r²SCAN+D3, for the relaxed crystal. The k-mesh may be coarse for the vibrations. It wasn't refined further, since a small error in their forces would change the static permittivity by under 4%.", "Electronic permittivity ε∞, with the ions held: 8.35 along b, and from 5.41 to 7.25 in the plane of a and c, with a mean of 7.00. Well below the gap and above the vibrations, the mean gives a refractive index of 2.646, and the birefringence is 0.563. Light that passes straight through the layers has indices of 2.692 and 2.890, which differ by 0.197.", "Born charges in e, as means over directions: Zr +3.55 (principal values +2.14, +2.82 and +5.67), S1 −0.84 (principal values −1.63, −0.80 and −0.11), S2 −0.79 (principal values −1.65, −0.72 and 0.00), S3 −1.91 (principal values −2.40, −2.22 and −1.12).", "Static permittivity, with the ions free and the cell held: 15.3 along b, and from 5.98 to 9.17 in the plane of a and c, with a mean of 10.2. For a field straight across the layers it is 5.98. Of the 3.16 that the ions add to the mean, 2.32 comes from the vibration at 244 cm⁻¹ (kinetic energy 50% Zr and 50% S) and 0.40 from that at 300 cm⁻¹ (59% S and 41% Zr). The lowest vibration that adds 0.1 or more is at 237 cm⁻¹ (100% S), and adds 0.21. The polar vibrations' mean frequency, weighted by what each adds and taken over inverse squares, is 253 cm⁻¹. That leaves out those under 237 cm⁻¹, which together add only 0.03.", "Optical vibrations at Γ, without the longitudinal shift, run from 83 to 541 cm⁻¹, and number 21. The lowest one's kinetic energy is 74% S and 26% Zr, and the highest one's 99% S. With the field that a long polar wave brings, the highest frequency in any direction is 541 cm⁻¹."]}, "run_times": {"this_calculation": ["Our DFT code, r²SCAN+D3 DFPT Γ-point phonons, permittivity and Born charges with their ground state (8 atoms, 96 k-points, 96-point k-mesh for the density and further k-points of its own for the field's response): 19 s on 16 vCPUs (AMD EPYC)."]}}